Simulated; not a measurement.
{"material": "amorphous SiO₂/largely crystalline HfO₂ with an oxide layer of 50% La and 50% Sc", "family": "dipole layers between amorphous silica and largely crystalline hafnia", "design": {"dopant": "La", "codopant": "Sc", "share": 50}, "added_cations_1e14_per_cm2": {"La": 3.63, "Sc": 3.63}, "method": "Learned potentials made this structure. NEP89 quenched the two films, and PET-MAD relaxed them, and then, with every mass set to 25 u, melted the middle of the stack at 5000 K, held it at 3200 K for 4.5 ps, cooled it to 1400 K in 9 ps and then to 100 K, and relaxed it. r²SCAN at 500 eV (PAW, Γ point, dipole correction) then relaxed it for up to 12 steps, towards 0.12 eV/Å. Atoms tagged 0 stayed where the potentials put them, and those tagged 2 moved as one body. The undoped stacks' and crystalline oxides' values were calculated beforehand in the DFT code, with the same PAW files. A threshold shift is the vacuum step of a blank, which is the same stack with a layer of HfO₂, less this stack's.", "check_against_measurements": "This method missed its check: for six elements, differences between mean shifts were 0.32 V off, where 0.25 was allowed and predicting no change gives 0.44. That supports a large change's direction, and not its size. The other quantities are unchecked. Measured with Sc alone, in other stacks: −0.05 V for a whole film of its oxide, with fixed charge taken out (Adachi et al., ECS Transactions 11(4), 157, 2007).", "limits": "There is no silicon channel, gate metal or fixed charge, and the layer was put at the interface by hand. The potentials have no explicit long-range electrostatics. PET-MAD's energies favour large dipoles more than r²SCAN's do, so it probably exaggerates differences between layers. The slab's free faces can set its gap. The melt's height is fixed by an assumed volume for each oxide, which the added thickness mostly repeats.", "note": "This is one small glass. Its step scatters from glass to glass by 0.6 to 1.2 V, depending on the layer, so only the mean of many is a prediction. A state's shares are as the DFT code divides it among the atoms, and another division would give other shares.", "zero_of_the_shifts": "The blank only adds HfO₂ to HfO₂, which should shift nothing, yet its vacuum step lies 0.26 ± 0.05 V from that of the stack with no layer, for an unknown cause. So the zero of these shifts is unsure by about that much, and those from the blank were mostly more negative than the measured ones.", "threshold_shift_of_all_cells_V": {"mean": -0.437, "standard_error": 0.065, "cells": 128, "mean_from_the_stack_with_no_layer": -0.172}, "r2SCAN": {"vacuum_step_hafnia_less_silica_eV": -1.316, "slab_gap_eV": 4.33, "highest_filled_state_shares": {"Si": 0.04, "O": 0.95, "Hf": 0.0, "Sc": 0.0, "La": 0.0}, "lowest_empty_state_shares": {"Si": 0.0, "O": 0.39, "Hf": 0.52, "Sc": 0.07, "La": 0.02}, "threshold_shift_V": -0.08, "largest_force_left_eV_per_angstrom": 0.065, "dopants": {"La": {"effective_coordination_number": 5.52, "oxygen_bond_angstrom": 2.451, "share_of_its_oxygens_on_Si": 0.38, "share_of_its_oxygens_on_Hf": 0.62}, "Sc": {"effective_coordination_number": 5.0, "oxygen_bond_angstrom": 2.098, "share_of_its_oxygens_on_Si": 0.4, "share_of_its_oxygens_on_Hf": 0.55}}, "Si_O_Si_bridges": 43, "oxygens_on_one_Si": 11, "O_O_bonds": 0}, "structure_from_the_learned_potentials": {"cell_angstrom": [10.5, 10.5, 29.0], "elements": "Si O O Si O O O O O O O O O O Si O O O O Si O Si O Si O O O Si O O Si O Si Si O O O O O Si O O Si Si Si Si Si O O O O O O Si Si O O O Si Si Si Si O O O O O O Si Si O O O O Hf O O Hf Hf O O Hf O O O O O Hf Hf O O Hf Hf O O Hf O O O O O Hf O O O Hf Hf Hf O O Hf O O O Hf O O O O O O O O Hf O Hf Hf Hf Hf O O O O O O O O Hf Hf Hf Hf O O O Sc O O Sc O Sc O La La La Sc La O O O O O O O O", "tags": "10011111001101001000000010101101100110010001010000011001001111001111100122122122222111111222112121112121222112121222112211221121211122121222111111111111111111111111", "positions_angstrom": [[6.123, 4.749, 9.723], [6.033, 1.217, 6.332], [3.886, 8.082, 8.648], [4.661, 4.666, 12.386], [9.238, 5.162, 12.631], [0.634, 9.856, 11.211], [0.868, 9.786, 13.848], [6.583, 3.188, 9.68], [4.447, 2.524, 8.059], [1.002, 2.716, 5.295], [3.933, 3.142, 12.308], [8.57, 3.164, 11.421], [8.086, 0.843, 8.018], [1.436, 7.731, 9.719], [3.244, 1.565, 8.588], [6.092, 9.52, 7.864], [3.779, 5.698, 13.267], [9.304, 9.105, 8.067], [6.905, 5.936, 6.06], [1.547, 9.244, 5.899], [5.449, 5.414, 8.311], [9.769, 4.477, 8.528], [0.288, 3.91, 7.428], [2.596, 6.413, 6.022], [7.877, 9.374, 10.16], [10.462, 9.365, 5.62], [9.26, 1.019, 10.054], [6.982, 0.121, 7.034], [6.756, 9.443, 15.3], [4.93, 5.045, 10.818], [2.14, 1.703, 5.91], [0.131, 7.214, 11.919], [6.106, 8.806, 13.92], [4.805, 9.402, 8.835], [7.857, 9.764, 5.966], [8.894, 3.179, 8.889], [6.514, 9.771, 12.639], [8.753, 5.523, 7.838], [1.642, 5.239, 5.424], [2.59, 2.353, 11.688], [5.622, 3.816, 6.159], [9.032, 7.354, 6.003], [8.516, 5.862, 6.274], [1.696, 10.029, 12.487], [4.952, 2.414, 6.508], [0.09, 0.292, 14.861], [9.152, 8.893, 6.431], [4.192, 6.049, 6.002], [2.104, 0.169, 5.358], [2.278, 7.878, 5.317], [9.487, 4.816, 5.412], [2.827, 2.028, 10.094], [2.392, 8.56, 12.143], [5.515, 5.344, 6.675], [2.284, 7.912, 8.399], [5.288, 9.566, 10.371], [2.138, 6.531, 7.577], [2.01, 1.713, 7.546], [8.793, 10.28, 9.122], [1.03, 8.252, 11.167], [8.846, 4.808, 11.077], [8.064, 2.297, 10.011], [3.814, 0.082, 8.426], [1.738, 9.137, 7.502], [10.105, 5.05, 10.04], [1.247, 3.163, 12.071], [6.096, 4.431, 13.132], [2.576, 0.875, 12.433], [6.688, 10.054, 11.024], [0.465, 4.179, 5.838], [3.65, 2.209, 5.56], [9.872, 10.011, 16.069], [7.294, 10.126, 23.638], [2.046, 3.114, 23.656], [7.39, 8.562, 19.542], [2.046, 10.119, 23.644], [4.489, 6.612, 23.705], [2.113, 8.483, 19.52], [5.918, 3.115, 22.164], [9.733, 3.118, 23.702], [7.293, 3.122, 23.632], [0.673, 10.12, 22.172], [9.735, 6.622, 23.696], [8.207, 3.552, 14.531], [0.847, 8.626, 17.992], [6.768, 3.837, 17.598], [3.391, 3.007, 19.67], [4.824, 3.092, 18.226], [7.805, 2.636, 16.393], [2.046, 6.622, 23.654], [4.49, 3.109, 23.7], [0.675, 3.121, 22.181], [2.453, 5.009, 19.59], [9.579, 1.271, 14.017], [10.059, 4.869, 21.886], [4.897, 6.897, 18.187], [2.082, 8.367, 21.692], [6.944, 1.166, 10.965], [6.188, 10.079, 20.109], [9.861, 3.191, 16.715], [7.33, 8.369, 21.687], [10.072, 3.463, 18.71], [10.057, 8.371, 21.88], [5.743, 1.274, 18.136], [2.085, 4.872, 21.699], [8.588, 8.37, 23.269], [3.338, 1.362, 23.277], [2.191, 1.341, 19.588], [6.437, 6.626, 19.74], [7.332, 4.877, 21.683], [7.282, 1.297, 19.518], [4.489, 10.112, 23.702], [9.155, 5.231, 18.662], [9.735, 10.12, 23.695], [8.585, 1.37, 23.266], [7.329, 1.37, 21.68], [1.05, 6.578, 19.944], [6.137, 8.604, 17.909], [10.058, 1.373, 21.882], [4.802, 1.363, 21.881], [8.688, 10.134, 19.646], [5.763, 6.529, 16.3], [4.807, 4.866, 21.889], [3.338, 8.362, 23.278], [6.042, 3.104, 20.022], [7.363, 7.786, 16.264], [8.585, 4.869, 23.269], [10.011, 10.216, 18.098], [5.92, 10.115, 22.17], [0.969, 3.238, 20.131], [0.89, 10.164, 20.069], [4.527, 8.737, 14.291], [2.082, 1.374, 21.692], [4.806, 8.363, 21.887], [1.323, 1.182, 15.436], [7.295, 6.621, 23.648], [1.363, 4.538, 17.893], [0.676, 6.62, 22.177], [5.924, 6.616, 22.175], [3.341, 4.863, 23.282], [1.431, 2.902, 16.333], [3.349, 2.362, 17.0], [3.234, 10.224, 18.959], [6.34, 1.731, 15.397], [7.742, 5.521, 14.01], [8.712, 6.434, 15.59], [7.482, 5.454, 10.44], [7.435, 4.659, 19.564], [3.501, 6.953, 19.664], [10.084, 3.083, 13.382], [0.742, 1.499, 18.151], [0.078, 6.586, 17.105], [6.673, 2.133, 13.263], [1.378, 5.837, 13.225], [3.844, 7.063, 15.181], [4.609, 10.315, 16.83], [8.652, 8.179, 17.861], [6.82, 7.353, 13.879], [3.655, 8.003, 17.061], [8.421, 1.218, 17.737], [8.567, 2.918, 19.842], [4.129, 5.015, 18.2], [0.916, 3.91, 14.671], [1.908, 6.687, 15.25]]}, "structure_after_r2SCAN": {"cell_angstrom": [10.5, 10.5, 29.0], "elements": "Si O O Si O O O O O O O O O O Si O O O O Si O Si O Si O O O Si O O Si O Si Si O O O O O Si O O Si Si Si Si Si O O O O O O Si Si O O O Si Si Si Si O O O O O O Si Si O O O O Hf O O Hf Hf O O Hf O O O O O Hf Hf O O Hf Hf O O Hf O O O O O Hf O O O Hf Hf Hf O O Hf O O O Hf O O O O O O O O Hf O Hf Hf Hf Hf O O O O O O O O Hf Hf Hf Hf O O O Sc O O Sc O Sc O La La La Sc La O O O O O O O O", "tags": "10011111001101001000000010101101100110010001010000011001001111001111100122122122222111111222112121112121222112121222112211221121211122121222111111111111111111111111", "positions_angstrom": [[6.119, 4.768, 9.706], [6.033, 1.217, 6.332], [3.886, 8.082, 8.648], [4.644, 4.725, 12.336], [9.266, 5.188, 12.568], [0.741, 9.943, 11.091], [0.897, 9.797, 13.713], [6.586, 3.22, 9.656], [4.447, 2.524, 8.059], [1.002, 2.716, 5.295], [3.944, 3.187, 12.283], [8.557, 3.181, 11.374], [8.086, 0.843, 8.018], [1.401, 7.707, 9.69], [3.244, 1.565, 8.588], [6.092, 9.52, 7.864], [3.76, 5.772, 13.182], [9.304, 9.105, 8.067], [6.905, 5.936, 6.06], [1.547, 9.244, 5.899], [5.449, 5.414, 8.311], [9.769, 4.477, 8.528], [0.288, 3.91, 7.428], [2.596, 6.413, 6.022], [7.909, 9.375, 10.147], [10.462, 9.365, 5.62], [9.285, 1.035, 10.032], [6.982, 0.121, 7.034], [6.815, 9.497, 15.177], [4.908, 5.08, 10.772], [2.14, 1.703, 5.91], [0.046, 7.356, 11.88], [6.146, 8.875, 13.809], [4.805, 9.402, 8.835], [7.857, 9.764, 5.966], [8.885, 3.178, 8.845], [6.551, 9.883, 12.576], [8.753, 5.523, 7.838], [1.642, 5.239, 5.424], [2.622, 2.36, 11.663], [5.622, 3.816, 6.159], [9.032, 7.354, 6.003], [8.516, 5.862, 6.274], [1.778, 10.051, 12.393], [4.952, 2.414, 6.508], [0.082, 0.314, 14.679], [9.152, 8.893, 6.431], [4.192, 6.049, 6.002], [2.104, 0.169, 5.358], [2.278, 7.878, 5.317], [9.487, 4.816, 5.412], [2.856, 2.037, 10.082], [2.407, 8.551, 12.056], [5.515, 5.344, 6.675], [2.284, 7.912, 8.399], [5.301, 9.549, 10.364], [2.138, 6.531, 7.577], [2.01, 1.713, 7.546], [8.815, 10.291, 9.111], [1.007, 8.317, 11.105], [8.833, 4.829, 11.038], [8.067, 2.299, 9.963], [3.814, 0.082, 8.426], [1.738, 9.137, 7.502], [10.11, 5.046, 10.027], [1.26, 3.139, 11.995], [6.073, 4.51, 13.077], [2.692, 0.878, 12.4], [6.708, 10.075, 10.961], [0.465, 4.179, 5.838], [3.65, 2.209, 5.56], [9.89, 10.02, 15.887], [7.377, 10.151, 23.378], [2.129, 3.14, 23.395], [7.471, 8.593, 19.318], [2.129, 10.145, 23.383], [4.573, 6.637, 23.444], [2.224, 8.513, 19.244], [6.002, 3.14, 21.903], [9.817, 3.144, 23.441], [7.377, 3.148, 23.371], [0.756, 10.146, 21.911], [9.818, 6.648, 23.435], [8.202, 3.563, 14.353], [0.931, 8.66, 17.748], [6.842, 3.869, 17.334], [3.478, 3.027, 19.41], [4.898, 3.124, 17.962], [7.853, 2.621, 16.17], [2.129, 6.648, 23.393], [4.573, 3.135, 23.439], [0.759, 3.147, 21.92], [2.525, 5.024, 19.334], [9.548, 1.268, 13.845], [10.142, 4.895, 21.626], [4.964, 6.916, 17.987], [2.165, 8.393, 21.431], [6.933, 1.181, 10.823], [6.256, 10.109, 19.851], [9.897, 3.192, 16.48], [7.414, 8.395, 21.426], [10.12, 3.448, 18.474], [10.14, 8.396, 21.62], [5.837, 1.318, 17.88], [2.168, 4.898, 21.438], [8.672, 8.396, 23.008], [3.421, 1.388, 23.016], [2.272, 1.377, 19.337], [6.502, 6.643, 19.515], [7.415, 4.903, 21.422], [7.351, 1.32, 19.282], [4.572, 10.138, 23.442], [9.226, 5.228, 18.441], [9.818, 10.146, 23.434], [8.668, 1.395, 23.005], [7.412, 1.396, 21.42], [1.124, 6.599, 19.642], [6.205, 8.607, 17.705], [10.141, 1.399, 21.621], [4.885, 1.389, 21.62], [8.769, 10.158, 19.447], [5.801, 6.576, 16.082], [4.891, 4.892, 21.628], [3.421, 8.387, 23.017], [6.111, 3.137, 19.758], [7.424, 7.827, 16.094], [8.669, 4.895, 23.008], [10.093, 10.239, 17.906], [6.003, 10.141, 21.909], [1.047, 3.255, 19.874], [0.979, 10.186, 19.809], [4.567, 8.843, 14.192], [2.165, 1.4, 21.432], [4.889, 8.389, 21.626], [1.298, 1.249, 15.207], [7.378, 6.647, 23.387], [1.425, 4.532, 17.646], [0.759, 6.646, 21.916], [6.008, 6.642, 21.914], [3.424, 4.889, 23.022], [1.494, 2.945, 16.113], [3.427, 2.352, 16.746], [3.317, 10.264, 18.717], [6.348, 1.731, 15.195], [7.734, 5.556, 13.908], [8.745, 6.454, 15.422], [7.47, 5.482, 10.427], [7.504, 4.688, 19.315], [3.585, 6.953, 19.464], [10.074, 3.092, 13.268], [0.82, 1.523, 17.908], [0.133, 6.602, 16.942], [6.607, 2.198, 13.078], [1.337, 5.903, 13.089], [3.839, 7.127, 15.022], [4.668, 10.353, 16.581], [8.73, 8.199, 17.672], [6.852, 7.427, 13.71], [3.685, 8.042, 16.917], [8.508, 1.238, 17.538], [8.628, 2.945, 19.62], [4.176, 5.041, 17.924], [0.931, 3.992, 14.507], [1.914, 6.739, 15.102]]}, "run_times": ["melt and quench of 2 cells with the learned potential PET-MAD, 64 runs (164 atoms): 2,180 to 5,998 s each on 4 vCPUs (AMD EPYC, Intel Xeon).", "r²SCAN relaxation, 128 runs (164 atoms): 141 to 934 s each on 16 vCPUs (AMD EPYC, Intel Xeon).", "HSE06 single point, 4 runs (164 atoms): 595 to 769 s each on 16 vCPUs (AMD EPYC, Intel Xeon)."]}